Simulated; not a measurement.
{"formula": "Sc6GaAs2S3", "space_group": "C2/m", "property": "plasma frequency and Fermi velocity", "method": {"name": "r²SCAN", "program": "The DFT code and BoltzTraP2 26.3.1", "known_error": "In our tests on 28 metals, its plasma frequencies missed the measured ones by 13% in the median and were mostly too high, most of all in the magnets Fe and FeSn, at 1.7 and 2.6 times the measured."}, "notes": ["BoltzTraP2 interpolated the bands from 262 irreducible k-points. The sums over the Fermi surface are at 300 K, without spin–orbit coupling. The plasma frequency is Drude's, unscreened. All electrons are taken to have one mean free path λ, which isn't calculated. Correlations that make electrons heavier are left out."], "structure": {"cell": {"a": 16.587, "b": 3.739, "c": 7.666, "beta": 103.7}, "sites": [["Sc", "4i", 0.1659, 0, 0.0809], ["Sc", "4i", 0.1681, 0, 0.5828], ["Sc", "4i", 0.4984, 0, 0.2546], ["Ga", "2a", 0, 0, 0], ["As", "4i", 0.3339, 0, 0.667], ["S", "2c", 0, 0, 0.5], ["S", "4i", 0.3314, 0, 0.1683]], "relaxed_in": "r²SCAN", "starting_structure": "a calculated one from the Alexandria database"}, "values": {"plasma_frequency_eV": 3.26, "rms_fermi_velocity_1e5_m_per_s": 5.36, "resistivity_times_mean_free_path_1e-16_ohm_m2": 25.8, "lowest_plasma_frequency_eV": 3.03, "highest_plasma_frequency_eV": 3.42, "resistivity_times_mean_free_path_along_best_axis_1e-16_ohm_m2": 22.9, "resistivity_times_mean_free_path_along_worst_axis_1e-16_ohm_m2": 30.4}, "ground_state": {"method": "r²SCAN", "program": "dft", "energy_above_hull_meV_per_atom": 43, "magnetic_order": "none"}, "notes_on_the_results": {"notes": ["The plasma frequency is 3.42 eV at 24° from the normal to the ab plane, 3.32 along b and 3.03 along [10−1], with a root mean square of 3.26. On their own k-mesh, these sums have 0.27 states per eV and atom at the Fermi level.", "The resistivity times λ is 22.9 × 10⁻¹⁶ Ω m² at 10° from the normal to the ab plane, 25.2 along b and 30.4 at 10° from a, with a harmonic mean of 25.8."]}, "run_times": {"this_property": ["r²SCAN single point with band energies, 3 runs (12 atoms, 225 k-points): from 13 s (bands at 112 k-points) to 21 s (bands at 320 k-points) on 16 vCPUs (AMD EPYC), summing to 49 s.", "BoltzTraP2, band interpolation and Boltzmann transport, 2 runs (12 atoms, 5 bands): 3 s (112 irreducible k-points) and 3 s (262 irreducible k-points) on 4 vCPUs (AMD EPYC).", "Together these used 13 vCPU-minutes."]}}